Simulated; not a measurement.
{"formula": "C3H5N5O", "space_group": "P2_1/c", "property": "band gap", "method": {"name": "HSE06, without phonons or spin–orbit coupling, but for the values that name the coupling", "program": "dft", "known_error": "In our tests on crystals of molecules or rare-gas atoms, HSE06's gap was 2 to 4.6 eV narrower than our G₀W₀'s and 3.8 narrower than one measured band gap, though 0.3 above one edge of absorption."}, "notes": ["Coordinates of k are in the reciprocal axes of the conventional cell."], "structure": {"cell": {"a": 4.714, "b": 9.59, "c": 11.639, "beta": 106.87}, "sites": [["C", "4e", 0.1998, 0.2257, 0.3736], ["C", "4e", 0.261, 0.5115, 0.871], ["C", "4e", 0.2645, 0.7336, 0.3883], ["H", "4e", 0.0995, 0.1506, 0.0759], ["H", "4e", 0.0454, 0.6221, 0.9673], ["H", "4e", 0.1531, 0.5314, 0.3951], ["H", "4e", 0.4784, 0.0793, 0.2618], ["H", "4e", 0.5163, 0.6014, 0.779], ["O", "4e", 0.4762, 0.715, 0.3467], ["N", "4e", 0.1029, 0.6307, 0.414], ["N", "4e", 0.1415, 0.1017, 0.4055], ["N", "4e", 0.1839, 0.6334, 0.9142], ["N", "4e", 0.2352, 0.1575, 0.8525], ["N", "4e", 0.4381, 0.5101, 0.8019]], "relaxed_in": "r²SCAN+rVV10", "starting_structure": "a measured one from the Crystallography Open Database"}, "values": {"band_gap_eV": 4.85, "gap_type": "direct", "valence_top_at": "zone-boundary point k = (0.5, 0, 0)", "conduction_bottom_at": "zone-boundary point k = (0.5, 0, 0)", "least_direct_gap_eV": 4.85, "band_gap_with_spin_orbit_eV": 4.85}, "ground_state": {"method": "r²SCAN+rVV10", "program": "dft", "energy_above_hull_meV_per_atom": 77, "band_gap_eV": 3.94, "magnetic_order": "none"}, "notes_on_the_results": {"notes": ["Spin–orbit coupling doesn't change the gap in r²SCAN on this structure, and so is taken not to change HSE06's.", "The remaining notes are on the crystal's structure and ground state.", "Its volume ends 5% smaller than in the measured structure from which it began. The calculation leaves out thermal and zero-point expansion."]}, "run_times": {"this_property": ["HSE06 single point with band energies (56 atoms, 12 k-points, bands at 6 k-points): 18 s on 16 vCPUs (AMD EPYC).", "r²SCAN single point, 2 runs (56 atoms): 5 s (20 k-points) and 8 s (84 k-points) on 16 vCPUs (AMD EPYC).", "r²SCAN single point with band energies, 3 runs (56 atoms, 20 k-points): from 5 s (bands at 10 k-points) to 14 s (bands at 75 k-points) on 16 vCPUs (AMD EPYC), summing to 28 s.", "r²SCAN+SOC single point with band energies (56 atoms, 20 k-points, with a search for the band edges over many further k-points): 17 s on 16 vCPUs (AMD EPYC).", "Together these used 20 vCPU-minutes.", "Of these, the runs added for a study of the band edges with spin–orbit coupling (methods run: r²SCAN, r²SCAN+SOC) used 15 vCPU-minutes.", "A calculation may also rest on runs that weren't added for it."]}}